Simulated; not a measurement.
{"material": "amorphous SiO₂/largely crystalline HfO₂ with an oxide layer of 75% Al and 25% Ac", "family": "dipole layers between amorphous silica and largely crystalline hafnia", "design": {"dopant": "Ac", "codopant": "Al", "share": 75}, "added_cations_1e14_per_cm2": {"Ac": 1.81, "Al": 5.44}, "method": "Learned potentials made this structure. NEP89 quenched the two films, and PET-MAD relaxed them, and then, with every mass set to 25 u, melted the middle of the stack at 5000 K, held it at 3200 K for 4.5 ps, cooled it to 1400 K in 9 ps and then to 100 K, and relaxed it. r²SCAN at 500 eV (PAW, Γ point, dipole correction) then relaxed it for up to 12 steps, towards 0.12 eV/Å. Atoms tagged 0 stayed where the potentials put them, and those tagged 2 moved as one body. The undoped stacks' and crystalline oxides' values were calculated beforehand in the DFT code, with the same PAW files. A threshold shift is the vacuum step of a blank, which is the same stack with a layer of HfO₂, less this stack's.", "check_against_measurements": "This method missed its check: for six elements, differences between mean shifts were 0.32 V off, where 0.25 was allowed and predicting no change gives 0.44. That supports a large change's direction, and not its size. The other quantities are unchecked. No measured shift was compared for Ac. Measured with Al alone, in other stacks: +40 mV for each 10¹⁴/cm² (Suarez-Segovia et al., IEEE Electron Device Letters), and +0.12 V for 0.56 nm of its oxide (Zheng et al., IEEE Transactions on Electron Devices, 2022).", "limits": "There is no silicon channel, gate metal or fixed charge, and the layer was put at the interface by hand. The potentials have no explicit long-range electrostatics. PET-MAD's energies favour large dipoles more than r²SCAN's do, so it probably exaggerates differences between layers. The slab's free faces can set its gap. The melt's height is fixed by an assumed volume for each oxide, which the added thickness mostly repeats.", "note": "This is one small glass. Its step scatters from glass to glass by 0.6 to 1.2 V, depending on the layer, so only the mean of many is a prediction. A state's shares are as the DFT code divides it among the atoms, and another division would give other shares.", "zero_of_the_shifts": "The blank only adds HfO₂ to HfO₂, which should shift nothing, yet its vacuum step lies 0.26 ± 0.05 V from that of the stack with no layer, for an unknown cause. So the zero of these shifts is unsure by about that much, and those from the blank were mostly more negative than the measured ones. This layer's mean shift is negative from the blank and positive from the stack with no layer, so the calculation doesn't show which way it moves a threshold.", "threshold_shift_of_all_cells_V": {"mean": -0.082, "standard_error": 0.082, "cells": 128, "mean_from_the_stack_with_no_layer": 0.183}, "r2SCAN": {"vacuum_step_hafnia_less_silica_eV": -1.628, "slab_gap_eV": 4.457, "highest_filled_state_shares": {"Si": 0.0, "O": 0.95, "Hf": 0.04, "Ac": 0.0, "Al": 0.0}, "lowest_empty_state_shares": {"Si": 0.0, "O": 0.39, "Hf": 0.6, "Ac": 0.0, "Al": 0.0}, "threshold_shift_V": 0.085, "largest_force_left_eV_per_angstrom": 0.106, "dopants": {"Ac": {"effective_coordination_number": 6.03, "oxygen_bond_angstrom": 2.57, "share_of_its_oxygens_on_Si": 0.21, "share_of_its_oxygens_on_Hf": 0.86}, "Al": {"effective_coordination_number": 4.22, "oxygen_bond_angstrom": 1.803, "share_of_its_oxygens_on_Si": 0.26, "share_of_its_oxygens_on_Hf": 0.78}}, "Si_O_Si_bridges": 43, "oxygens_on_one_Si": 10, "O_O_bonds": 0}, "structure_from_the_learned_potentials": {"cell_angstrom": [10.5, 10.5, 29.0], "elements": "Si O Si Si Si O O O O Si O O Si O O O O O Si O O Si O O Si Si O Si O Si O O O O Si O O Si O Si O O O Si Si O Si Si Si O Si O O O Si O O O O O O O O Si O O O O O Si O O Hf O Hf O O O O O O Hf O O O Hf Hf O Hf O O Hf Hf Hf O O Hf O Hf O O Hf Hf Hf O Hf O O O Hf O O Hf Hf Hf O O O O O O Hf O O Hf O O O O O O O O O O Hf O O Hf Hf O O O O Ac O O O Ac Al Al Al Al Al O O Al O O O O O O O", "tags": "00001001110001000001110011011001110110111000011011000011100110111100100022121212221221212222211121112112212222112212212112211122222111111211111111111111111111111111", "positions_angstrom": [[8.664, 9.329, 6.362], [10.185, 8.838, 6.301], [7.684, 6.596, 6.215], [7.259, 2.282, 8.641], [10.27, 6.225, 11.034], [2.057, 10.131, 6.283], [5.978, 1.662, 7.848], [3.239, 5.795, 11.991], [4.535, 3.096, 14.324], [2.818, 2.38, 9.187], [9.453, 3.037, 5.368], [3.985, 9.291, 7.758], [4.941, 5.082, 6.388], [10.395, 7.688, 10.318], [10.035, 4.465, 7.618], [1.264, 8.725, 8.347], [8.048, 9.364, 7.882], [1.68, 3.224, 8.415], [7.469, 8.053, 8.682], [7.059, 3.224, 15.044], [3.688, 7.321, 9.82], [5.941, 2.311, 14.322], [6.226, 5.941, 5.872], [8.746, 0.332, 5.752], [5.303, 4.319, 9.254], [4.34, 6.446, 11.042], [8.416, 2.32, 7.526], [9.304, 0.938, 10.545], [4.195, 3.176, 9.374], [5.539, 1.998, 6.302], [4.389, 0.881, 6.031], [10.101, 8.804, 16.175], [1.656, 9.48, 11.165], [7.902, 1.394, 9.832], [3.386, 0.126, 7.073], [2.364, 1.957, 10.653], [0.434, 5.12, 10.001], [2.026, 5.938, 6.236], [10.147, 10.322, 9.691], [6.209, 8.708, 11.241], [6.799, 3.723, 9.178], [6.88, 1.986, 5.379], [7.811, 8.13, 5.614], [4.512, 8.522, 9.06], [0.859, 4.606, 8.532], [10.249, 2.266, 10.774], [1.136, 2.306, 11.633], [1.22, 8.806, 6.726], [1.916, 5.214, 12.743], [5.29, 5.226, 10.572], [9.922, 4.499, 5.989], [8.8, 5.603, 5.593], [1.813, 5.718, 7.837], [5.887, 7.891, 8.541], [1.629, 10.087, 12.74], [1.459, 3.727, 12.314], [8.808, 5.851, 11.565], [4.932, 5.23, 7.992], [3.539, 5.602, 5.77], [6.593, 1.758, 12.978], [1.11, 1.14, 12.731], [0.9, 5.006, 5.472], [5.069, 9.446, 10.316], [0.665, 9.056, 9.884], [7.531, 8.301, 10.31], [0.72, 6.224, 12.382], [4.967, 3.49, 6.078], [1.839, 7.519, 5.983], [0.553, 9.256, 13.61], [8.409, 1.913, 5.955], [7.998, 6.759, 7.83], [3.024, 1.074, 8.316], [6.222, 5.275, 22.106], [7.334, 3.525, 21.815], [1.756, 5.097, 18.043], [10.056, 0.023, 21.618], [7.587, 1.767, 17.244], [7.665, 1.776, 23.629], [0.441, 5.12, 19.924], [4.856, 1.772, 23.581], [10.054, 3.518, 21.614], [3.558, 0.022, 23.204], [2.009, 6.954, 18.961], [2.086, 0.022, 21.812], [7.336, 0.027, 21.816], [7.068, 0.054, 16.318], [0.971, 1.772, 22.095], [5.739, 5.319, 20.054], [0.972, 8.772, 22.097], [2.414, 8.773, 23.627], [2.413, 1.775, 23.62], [8.81, 3.522, 23.202], [0.972, 5.271, 22.096], [7.451, 3.881, 17.011], [8.52, 7.47, 18.631], [6.134, 1.78, 19.896], [6.223, 8.776, 22.104], [4.161, 8.914, 15.753], [10.319, 7.005, 19.474], [0.136, 6.387, 17.421], [4.806, 0.025, 21.621], [4.906, 3.624, 19.434], [5.112, 7.326, 16.31], [8.81, 0.025, 23.204], [7.667, 5.273, 23.632], [3.778, 4.582, 15.431], [10.108, 1.773, 23.574], [4.857, 5.274, 23.58], [2.085, 7.022, 21.814], [6.22, 1.776, 22.105], [3.51, 8.926, 19.204], [0.732, 0.272, 17.842], [3.559, 7.021, 23.206], [3.556, 3.522, 23.204], [10.165, 0.206, 19.51], [10.053, 7.021, 21.614], [4.856, 8.772, 23.577], [3.322, 4.888, 19.355], [2.413, 5.272, 23.626], [2.302, 5.167, 14.312], [3.386, 6.289, 16.775], [8.812, 7.023, 23.205], [7.666, 8.779, 23.631], [8.994, 1.887, 19.701], [2.015, 1.856, 17.918], [5.562, 7.274, 18.252], [4.805, 7.023, 21.621], [10.108, 5.27, 23.57], [4.805, 3.523, 21.622], [2.085, 3.524, 21.809], [10.108, 8.768, 23.573], [5.789, 10.285, 17.875], [0.463, 8.834, 19.918], [6.108, 8.952, 20.067], [1.024, 1.643, 19.986], [4.663, 10.466, 19.509], [8.532, 4.185, 18.615], [7.334, 7.026, 21.821], [8.924, 7.192, 16.548], [4.116, 6.88, 19.605], [2.834, 0.669, 16.405], [2.741, 3.63, 16.891], [7.125, 8.453, 16.629], [5.325, 5.914, 14.94], [7.46, 5.82, 13.421], [5.57, 3.961, 17.558], [3.036, 10.152, 13.566], [7.987, 5.528, 15.986], [1.894, 8.783, 17.067], [9.596, 9.091, 14.49], [7.029, 8.583, 18.59], [7.549, 1.274, 18.962], [3.818, 0.045, 15.078], [7.579, 0.32, 12.977], [5.477, 7.326, 11.845], [6.634, 9.431, 12.577], [9.893, 3.498, 19.583], [8.95, 0.331, 11.974], [8.718, 7.536, 14.433], [3.666, 1.775, 19.075], [8.263, 10.356, 14.619], [8.216, 10.119, 18.664], [0.62, 3.375, 18.172], [5.536, 0.843, 15.171]]}, "structure_after_r2SCAN": {"cell_angstrom": [10.5, 10.5, 29.0], "elements": "Si O Si Si Si O O O O Si O O Si O O O O O Si O O Si O O Si Si O Si O Si O O O O Si O O Si O Si O O O Si Si O Si Si Si O Si O O O Si O O O O O O O O Si O O O O O Si O O Hf O Hf O O O O O O Hf O O O Hf Hf O Hf O O Hf Hf Hf O O Hf O Hf O O Hf Hf Hf O Hf O O O Hf O O Hf Hf Hf O O O O O O Hf O O Hf O O O O O O O O O O Hf O O Hf Hf O O O O Ac O O O Ac Al Al Al Al Al O O Al O O O O O O O", "tags": "00001001110001000001110011011001110110111000011011000011100110111100100022121212221221212222211121112112212222112212212112211122222111111211111111111111111111111111", "positions_angstrom": [[8.664, 9.329, 6.362], [10.185, 8.838, 6.301], [7.684, 6.596, 6.215], [7.259, 2.282, 8.641], [10.238, 6.247, 10.948], [2.057, 10.131, 6.283], [5.978, 1.662, 7.848], [3.146, 5.768, 11.896], [4.362, 3.108, 13.99], [2.81, 2.378, 9.192], [9.453, 3.037, 5.368], [3.985, 9.291, 7.758], [4.941, 5.082, 6.388], [10.317, 7.716, 10.239], [10.035, 4.465, 7.618], [1.264, 8.725, 8.347], [8.048, 9.364, 7.882], [1.68, 3.224, 8.415], [7.469, 8.053, 8.682], [6.874, 3.306, 14.632], [3.657, 7.32, 9.774], [5.778, 2.331, 13.945], [6.226, 5.941, 5.872], [8.746, 0.332, 5.752], [5.294, 4.312, 9.254], [4.273, 6.444, 11.004], [8.416, 2.32, 7.526], [9.295, 0.92, 10.459], [4.189, 3.17, 9.383], [5.539, 1.998, 6.302], [4.389, 0.881, 6.031], [9.8, 8.91, 15.89], [1.585, 9.502, 11.079], [7.862, 1.363, 9.815], [3.386, 0.126, 7.073], [2.312, 2.006, 10.66], [0.491, 5.135, 9.994], [2.026, 5.938, 6.236], [10.141, 10.359, 9.558], [6.146, 8.723, 11.211], [6.794, 3.72, 9.192], [6.88, 1.986, 5.379], [7.811, 8.13, 5.614], [4.512, 8.522, 9.06], [0.859, 4.606, 8.532], [10.179, 2.278, 10.728], [1.055, 2.348, 11.608], [1.22, 8.806, 6.726], [1.823, 5.255, 12.706], [5.265, 5.231, 10.575], [9.922, 4.499, 5.989], [8.8, 5.603, 5.593], [1.813, 5.718, 7.837], [5.887, 7.891, 8.541], [1.593, 10.135, 12.62], [1.322, 3.761, 12.326], [8.769, 5.802, 11.334], [4.932, 5.23, 7.992], [3.539, 5.602, 5.77], [6.481, 1.819, 12.601], [0.974, 1.151, 12.669], [0.9, 5.006, 5.472], [5.022, 9.472, 10.29], [0.612, 9.069, 9.82], [7.491, 8.317, 10.314], [0.644, 6.283, 12.321], [4.967, 3.49, 6.078], [1.839, 7.519, 5.983], [0.614, 9.278, 13.597], [8.409, 1.913, 5.955], [7.998, 6.759, 7.83], [3.024, 1.074, 8.316], [5.91, 5.306, 21.632], [7.021, 3.556, 21.342], [1.449, 5.1, 17.612], [9.743, 0.053, 21.144], [7.375, 1.878, 16.85], [7.352, 1.806, 23.156], [0.16, 5.132, 19.467], [4.543, 1.803, 23.108], [9.742, 3.548, 21.14], [3.245, 0.053, 22.731], [1.7, 6.974, 18.522], [1.773, 0.052, 21.339], [7.023, 0.058, 21.342], [7.0, 0.085, 16.003], [0.658, 1.803, 21.621], [5.423, 5.309, 19.562], [0.66, 8.803, 21.623], [2.101, 8.804, 23.153], [2.1, 1.806, 23.147], [8.498, 3.553, 22.729], [0.66, 5.302, 21.622], [7.196, 3.943, 16.62], [8.31, 7.521, 18.213], [5.842, 1.831, 19.443], [5.91, 8.807, 21.63], [3.958, 8.941, 15.387], [10.1, 7.042, 19.019], [-0.103, 6.395, 16.946], [4.494, 0.056, 21.148], [4.552, 3.616, 18.984], [4.978, 7.404, 15.938], [8.497, 0.055, 22.73], [7.354, 5.304, 23.158], [3.784, 4.544, 15.273], [9.795, 1.804, 23.1], [4.544, 5.304, 23.106], [1.772, 7.053, 21.34], [5.907, 1.806, 21.631], [3.315, 8.891, 18.683], [0.47, 0.317, 17.37], [3.246, 7.052, 22.732], [3.243, 3.553, 22.731], [9.895, 0.23, 19.022], [9.74, 7.052, 21.14], [4.544, 8.803, 23.103], [2.981, 4.871, 18.977], [2.101, 5.303, 23.152], [2.225, 5.26, 14.263], [3.358, 6.321, 16.632], [8.5, 7.053, 22.731], [7.354, 8.809, 23.157], [8.713, 1.9, 19.28], [1.748, 1.884, 17.503], [5.461, 7.301, 17.876], [4.492, 7.053, 21.147], [9.796, 5.301, 23.097], [4.492, 3.553, 21.148], [1.773, 3.555, 21.335], [9.796, 8.798, 23.099], [5.537, 10.404, 17.406], [0.192, 8.887, 19.47], [5.908, 9.07, 19.603], [0.72, 1.685, 19.522], [4.404, 10.474, 19.014], [8.219, 4.234, 18.248], [7.022, 7.057, 21.347], [8.716, 7.233, 16.111], [3.844, 6.839, 19.042], [2.699, 0.712, 16.076], [2.524, 3.63, 16.58], [6.906, 8.48, 16.211], [5.19, 5.931, 14.65], [7.301, 5.691, 13.1], [5.242, 3.986, 17.056], [3.068, 10.278, 13.247], [7.815, 5.54, 15.599], [1.652, 8.802, 16.565], [9.468, 9.163, 14.156], [6.819, 8.562, 18.176], [7.262, 1.335, 18.54], [3.76, 0.116, 14.804], [7.482, 0.398, 12.738], [5.399, 7.344, 11.803], [6.505, 9.5, 12.524], [9.599, 3.513, 19.143], [8.93, 0.203, 11.84], [8.615, 7.59, 14.047], [3.366, 1.781, 18.705], [8.2, 10.484, 14.347], [7.954, 10.186, 18.132], [0.301, 3.394, 17.71], [5.452, 0.887, 14.814]]}, "run_times": ["melt and quench of 2 cells with the learned potential PET-MAD, 64 runs (164 atoms): 2,962 to 7,570 s each on 4 vCPUs (AMD EPYC).", "r²SCAN relaxation, 128 runs (164 atoms): 256 to 1,338 s each on 16 vCPUs (AMD EPYC, Intel Xeon).", "HSE06 single point, 4 runs (164 atoms): 573 to 1,251 s each on 16 vCPUs (AMD EPYC, Intel Xeon)."]}